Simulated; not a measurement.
{"formula": "Ba3AsP", "space_group": "Cmmm", "property": "band gap", "method": {"name": "HSE06, without phonons or spin–orbit coupling, but for the values that name the coupling", "program": "dft", "known_error": "In our tests on 27 semiconductors to which it gave under 1 eV, HSE06 missed the measured gap by 0.2 eV on average."}, "values": {"band_gap_eV": 0.65, "gap_type": "direct", "valence_top_at": "Γ", "conduction_bottom_at": "Γ", "least_direct_gap_eV": 0.65, "band_gap_with_spin_orbit_eV": 0.62}, "structure": {"cell": {"a": 10.661, "b": 15.816, "c": 4.54}, "sites": [["Ba", "4i", 0, 0.3544, 0], ["Ba", "8q", 0.1842, 0.1148, 0.5], ["As", "2a", 0, 0, 0], ["As", "2c", 0.5, 0, 0.5], ["P", "4e", 0.25, 0.25, 0]], "relaxed_in": "r²SCAN+rVV10", "starting_structure": "a calculated one from the Alexandria database"}, "ground_state": {"method": "r²SCAN+rVV10", "program": "dft", "energy_above_hull_meV_per_atom": 113, "band_gap_eV": 0.34, "magnetic_order": "none"}, "notes_on_the_results": {"notes": ["The gap with spin–orbit coupling is HSE06's, less the 0.03 eV that the coupling takes from the gap in r²SCAN on this structure."]}, "run_times": {"this_property": ["HSE06 single point with band energies (10 atoms, 54 k-points, bands at 6 k-points): 27 s on 16 vCPUs (Intel Xeon).", "r²SCAN single point, 2 runs (10 atoms): 9 s (32 k-points) and 15 s (96 k-points) on 4 vCPUs (Intel Xeon).", "r²SCAN single point with band energies (10 atoms, 72 k-points, bands at 85 k-points): 22 s on 16 vCPUs (Intel Xeon).", "r²SCAN single point with band energies (10 atoms, 72 k-points, bands at 4 k-points): 24 s on 4 vCPUs (Intel Xeon).", "r²SCAN+SOC single point with band energies (10 atoms, 40 k-points, with a search for the band edges over many further k-points): 13 s on 16 vCPUs (AMD EPYC).", "Together these used 20 vCPU-minutes.", "Of these, the runs added for a study of the band edges with spin–orbit coupling (methods run: r²SCAN, r²SCAN+SOC) used 13 vCPU-minutes.", "A calculation may also rest on runs that weren't added for it."]}}